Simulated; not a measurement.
{"formula": "Li2AgNiCl6", "space_group": "P1", "property": "orbital make-up of the electronic states", "method": {"name": "r²SCAN+U (U = 2.4 eV on Ni), with Löwdin's projections of the states", "program": "our DFT code", "known_error": "In our tests on eleven compounds of Cr to Ni, VASP's U, which acts on other orbitals than our DFT code's, gave the d states 1 to 9 points more of the valence edge, in one made the lowest empty state another band's, and moved the d states' centre up by up to 0.4 eV and the anion's p down by up to 0.6 in the five where those were compared, while another choice of orbitals often changes a share by 10 to 60% of itself."}, "notes": ["Our DFT code projects the states on free atoms' orbitals, made orthogonal by Löwdin's method, and our own script averages over energy, so counts and shares are approximate.", "A shell's centre is the mean energy of the middle 80% of its filled states, over all its element's atoms, and its marks are the means around their 10% and 90% points. Its count includes its share of the bonds, so a formally empty shell has one too.", "Energies are from the valence-band top, and states are counted down to −12 eV, or −17 for Cl 3p. A shell may have gaps between its marks, so its centre is a mean and needn't be a level. Weight in a distant band can pull a mark far out, and the centre too.", "The U lowers the filled states of the shell that it acts on and raises the empty ones, so these figures depend on its size.", "The shares of the highest filled and the lowest empty state are means over any states that are degenerate with them. Those within 0.3 eV can differ, since a flatter band nearby can outweigh that state.", "The rest of the states lies in shells that aren't named, such as most elements' outer s, or in no orbital, as between the atoms. Most metals' empty p shells aren't projected on, so their neighbours' counts and shares take in part of that weight.", "The remaining notes are on the crystal's structure and ground state.", "r²SCAN+U can choose the wrong magnetic order, or give one to a crystal that really has none."], "caution": "The crystal's structure or ground state is in some doubt; see the notes after the results.", "values": {"filled_shells": {"Ag 4d": {"electrons_per_atom": 9.5, "centre_eV": -2.98, "lower_mark_eV": -4.5, "upper_mark_eV": -1.0}, "Ni 3d": {"electrons_per_atom": 8.3, "centre_eV": -3.33, "lower_mark_eV": -5.2, "upper_mark_eV": -1.5}, "Cl 3p": {"electrons_per_atom": 5.6, "centre_eV": -2.05, "lower_mark_eV": -4.2, "upper_mark_eV": -0.6}}, "shares_within_0.3_eV_of_the_valence_band_top_percent": {"Cl 3p": 73, "Ag 4d": 21, "Ni 3d": 4, "the rest": 2}, "shares_within_0.3_eV_of_the_conduction_band_bottom_percent": {"Cl 3p": 63, "Ag 4d": 33, "Ni 3d": 2, "the rest": 2}, "shares_of_the_highest_filled_state_percent": {"Cl 3p": 73, "Ag 4d": 25, "Ni 3d": 1, "the rest": 1}, "shares_of_the_lowest_empty_state_percent": {"Cl 3p": 62, "Ag 4d": 35, "the rest": 3}}, "structure": {"cell": {"a": 6.178, "b": 6.311, "c": 6.681, "alpha": 63.44, "beta": 89.29, "gamma": 62.49}, "sites": [["Li", "1a", 0, 0, 0], ["Li", "1a", 0.4873, 0.0395, 0.4727], ["Ag", "1a", 0.2863, 0.4277, 0.9096], ["Ni", "1a", 0.7955, 0.417, 0.4234], ["Cl", "1a", 0.0572, 0.2471, 0.1905], ["Cl", "1a", 0.1844, 0.2484, 0.6837], ["Cl", "1a", 0.4068, 0.5457, 0.1857], ["Cl", "1a", 0.5593, 0.5635, 0.6748], ["Cl", "1a", 0.7217, 0.8665, 0.2123], ["Cl", "1a", 0.8609, 0.972, 0.6645]], "relaxed_in": "r²SCAN+U (U = 2.4 eV on Ni)", "starting_structure": "a calculated one from the Alexandria database"}, "ground_state": {"method": "r²SCAN+U", "program": "our DFT code", "energy_above_hull_meV_per_atom": 45, "magnetic_order": "antiferromagnetic", "kind_of_order_is_decided_in_this_method": false}, "notes_on_the_results": {"notes": ["The remaining notes are on the crystal's structure and ground state.", "The crystal's relaxation began in space group R3 with 10 atoms in the primitive cell, and didn't keep that symmetry.", "Against the structure on which the magnetic orders were first compared, the lowest one's relaxation strains the crystal by up to 5.9% and shifts atoms by up to 0.15 Å.", "The electrons with a U may settle in several states, and this is the lowest that a search found in this cell.", "The crystal has moments on Ag, which has no U, and in our tests on such compounds the gap in r²SCAN+U was typically a third of HSE06's."]}, "run_times": {"this_property": ["Our DFT code, r²SCAN+U single point with density of states (20 atoms, 75 k-points, 486-point k-mesh for the density of states, spin-polarised): 4.6 min on 16 vCPUs (Intel Xeon)."]}}